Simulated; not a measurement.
{"formula": "Cr3C2", "space_group": "Pnma", "property": "relaxed structure and formation energy", "method": {"name": "r²SCAN", "program": "dft", "known_error": "On magnetic metals in our tests, it missed measured formation enthalpies by 0.08 eV per atom and volumes by 2% on average. Its competing phases and elements may have used any of our builds. Put on one zero, their energies agreed within 0.13 meV per atom in nine of ten, but about one magnetic run in fifty ended in another state."}, "notes": ["A learned potential took the relaxation's first steps, and DFT finished it. No distortion of lower symmetry was looked for, except any that an order of spins or orbitals brings, so the crystal may be unstable against one.", "The hull is built from a list of measured and predicted phases of these elements, in the same method. Most of those were relaxed by a learned potential and then loosely by DFT, which in a few left the potential's cell as it was.", "In our tests the cohesive energies of 22 transition metals missed by 0.4 eV per atom on average, and a compound carries its elements' errors in proportion.", "The states at the Fermi level are averaged over about 0.1 eV.", "A label such as Cr1 counts that element's sites, in the structure's order.", "r²SCAN puts the magnetic metals Cr, Fe and Co too low in energy beside many of their compounds, so one that has been made can seem unstable, most of all where that element is among its competing phases. In our tests, the formation energies of CoSb, Co₂P, Zr₂Co, HfCo₂, FeGe, FeSi and Cr₃Si lay about 0.1 to 0.2 eV per atom above measured ones, but those of Pt's alloys with Cr or Fe (CrPt₃, FePt, FePt₃ and Fe₃Pt) lay about as far below.", "r²SCAN can give a metal moments that are too large, or that the real one lacks, and can choose the wrong order."], "values": {"formation_energy_eV_per_atom": -0.004, "energy_above_hull_meV_per_atom": 0, "cohesive_energy_eV_per_atom": 5.14, "band_gap_eV": 0.0, "states_at_fermi_level_per_eV_per_atom": 0.47, "unenhanced_sommerfeld_coefficient_mJ_per_K2_per_mol_of_atoms": 1.11, "density_g_per_cm3": 6.71, "volume_Å3_per_atom": 8.91, "magnetic_order": "antiferromagnetic", "kind_of_order_is_decided_in_this_method": true, "net_moment_μB_per_formula_unit": 0.0, "dimensions_of_bonding": 3, "is_polar": false, "nearest_neighbours_Å": {"Cr–C": 2.01}, "neighbours": {"Cr1": "5 C (2 at 2.03, 2 at 2.30 and 1 at 2.67 Å, the nearest two 87° apart) and 11 Cr at 2.60 to 2.80 Å", "Cr2": "5 C (2 at 2.01 and 3 at 2.10 Å) and 10 Cr at 2.51 to 2.82 Å", "Cr3": "5 C (2 at 2.01, 1 at 2.05 and 2 at 2.11 Å) and 9 Cr at 2.51 to 2.80 Å", "C1": "8 Cr (7 at 2.01 to 2.30 and 1 at 2.67 Å)", "C2": "7 Cr at 2.01 to 2.30 Å"}, "lowest_mixture_of_other_formulas": [{"formula": "Cr", "share_of_atoms": 0.6}, {"formula": "C", "share_of_atoms": 0.4}], "energy_above_that_mixture_meV_per_atom": -4}, "measured": ["Measured at an unlisted temperature: a = 5.533 Å, b = 2.829 Å and c = 11.472 Å (Acta Chemica Scandinavica, 1969; COD 9009906). The relaxed volume is 0.8% smaller. In the measured cell, the relaxed fractional coordinates put every atom within 0.05 Å of its measured place.", "The measured bulk modulus is 292 ± 18 GPa, at room temperature, by x-ray diffraction under pressure, on a powder (Xiong et al., Chinese Physics B, 2020).", "The measured resistivity is 75 μΩ cm, at an unstated temperature, on a bulk sample (quoted by Magnuson et al., arXiv:2112.14099, 2021).", "Measured: band gap 0 eV (metallic, no gap).", "Measured: cohesive energy 5.59 eV per atom (from measured formation heat and elemental cohesive energies).", "Measured: cohesive energy 5.67 eV per atom (orthorhombic, atomization energy from thermochemical data at 298 K).", "Measured: density 6.7 g/cm³ (298 K).", "Measured: density 6.65 g/cm³ (orthorhombic).", "Measured: density 6.68 g/cm³ (orthorhombic, theoretical density).", "Measured: formation enthalpy -87.8 kJ/mol (orthorhombic, 298 K).", "Measured: formation enthalpy -87.8 kJ/mol, or -0.182 eV/atom (orthorhombic, 298 K).", "Measured: volume 9.02 Å³/atom (diffraction).", "Measured: volume 8.98 Å³/atom (diffraction)."], "structure": {"cell": {"a": 5.543, "b": 2.795, "c": 11.504}, "sites": [["Cr", "4c", 0.0233, 0.25, 0.0971], ["Cr", "4c", 0.181, 0.25, 0.7269], ["Cr", "4c", 0.3674, 0.25, 0.9303], ["C", "4c", 0.0982, 0.25, 0.294], ["C", "4c", 0.2338, 0.25, 0.5461]], "relaxed_in": "r²SCAN", "before_relaxation": {"source": "a measured one from the Crystallography Open Database", "space_group": "Pnma", "cell": {"a": 5.533, "b": 2.829, "c": 11.472}, "sites": [["Cr", "4c", 0.0163, 0.25, 0.0983], ["Cr", "4c", 0.1808, 0.25, 0.7265], ["Cr", "4c", 0.3691, 0.25, 0.9313], ["C", "4c", 0.0993, 0.25, 0.2939], ["C", "4c", 0.2404, 0.25, 0.5469]]}}, "notes_on_the_results": {"notes": ["Through its 5 C, Cr1 shares edges with 9 Cr, and corners with 14 Cr (Cr–C–Cr 87 to 149°). Through its 5 C, Cr2 shares a face with 1 Cr, edges with 9 Cr, and corners with 13 Cr (Cr–C–Cr 126 to 150°). Through its 5 C, Cr3 shares a face with 1 Cr, edges with 8 Cr, and corners with 13 Cr (Cr–C–Cr 126 to 149°).", "The formation energy is relative to antiferromagnetic bcc Cr and graphite.", "Learned potentials relaxed some other structures of this formula and put them higher, and DFT didn't calculate them, so one may still be lower. Of those with another symmetry than this one, the nearest is in space group Cmcm, and is estimated to lie about 40 meV per atom higher.", "The relaxed crystal is itself among the listed phases, one from the Materials Project, and the Materials Project or the COD lists a sample in its space group."]}, "run_times": {"relaxation_and_ground_state": ["r²SCAN single point, 2 runs (20 atoms, 48 k-points, spin-polarised): 65 s to 2.2 min each on 4 vCPUs.", "r²SCAN single point, 56 runs (spin-polarised, light settings): from 37 s to 9.7 min (both of those: 20 atoms, 252 k-points) on 16 vCPUs, summing to 2.5 h.", "r²SCAN relaxation, 4 runs (20 atoms): from 19 s (252 k-points, 7 steps) to 63 s (200 k-points, spin-polarised, 9 steps) on 16 vCPUs, summing to 2.6 min.", "r²SCAN single point, 3 runs (20 atoms, light settings): from 17 s (252 k-points) to 40 s (256 k-points) on 4 vCPUs, summing to 77 s.", "r²SCAN single point, 24 runs: from 9 s (20 atoms, 252 k-points, spin-polarised, light settings) to 2.2 min (20 atoms, 504 k-points, spin-polarised) on 16 vCPUs, summing to 13 min.", "r²SCAN relaxation, with its SCF unconverged (20 atoms, 200 k-points, spin-polarised, 2 steps): 6.0 min on 16 vCPUs (AMD EPYC).", "r²SCAN relaxation (20 atoms, 200 k-points, spin-polarised, 12 steps): 41 min on 16 vCPUs (Intel Xeon).", "r²SCAN single point with band energies (20 atoms, 504 k-points, bands at 233 k-points, spin-polarised): 91 s on 16 vCPUs (AMD EPYC).", "Together these used 58 vCPU-hours."]}}